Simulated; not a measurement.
{"formula": "CsBa(CO3)2", "space_group": "C2/c", "property": "band gap", "method": {"name": "HSE06, without phonons or spin–orbit coupling", "program": "dft", "known_error": "In our tests HSE06 and r²SCAN disagreed on which magnets are half-metals, as on Co₂MnSi and Co₂FeSi, and we have no test of one spin's gap against measurement."}, "notes": ["HSE06 exaggerates a metal's splitting of the spins, and can make a half-metal of one that really has no such gap, or no moments.", "The calculation keeps the crystal's symmetry, so it could miss a gap that needs orbitals or charges to order, or atoms to pair.", "The remaining notes are on the crystal's structure and ground state.", "r²SCAN can give a metal moments that are too large, or that the real one lacks, and can choose the wrong order."], "caution": "The crystal's structure or ground state is in some doubt; see the notes after the results.", "values": {"band_gap_eV": 0.0, "gap_of_one_spin_eV": 7.11, "sizes_of_the_largest_moments_within_atomic_spheres_μB": {"O": 0.11}}, "structure": {"cell": {"a": 9.608, "b": 10.697, "c": 7.842, "beta": 113.45}, "sites": [["Cs", "4e", 0, 0.1306, 0.25], ["Ba", "4e", 0, 0.6123, 0.25], ["C", "8f", 0.233, 0.3863, 0.2625], ["O", "8f", 0.1033, 0.3871, 0.1243], ["O", "8f", 0.1818, 0.2095, 0.7056], ["O", "8f", 0.2266, 0.0182, 0.6315]], "relaxed_in": "r²SCAN", "starting_structure": "a calculated one from the Alexandria database"}, "ground_state": {"method": "r²SCAN", "program": "dft", "energy_above_hull_meV_per_atom": 68, "band_gap_eV": 0.0, "magnetic_order": "ferromagnetic", "kind_of_order_is_decided_in_this_method": false}, "notes_on_the_results": {"notes": ["It is a half-metal in HSE06: the majority spin has a gap of 7.11 eV, with the Fermi level about 1.3 eV above the gap's lower edge.", "In r²SCAN it is a half-metal too.", "The remaining notes are on the crystal's structure and ground state.", "The crystal's carriers and moments are those of holes in its anions' p bands. A functional without exact exchange spreads such holes too far, and so can a hybrid on the same symmetric structure. A real crystal would probably trap them, on single anions or in bonds between two, and not be a magnetic metal."]}, "run_times": {"this_property": ["HSE06 single point with band energies (20 atoms, 45 k-points, bands at 9 k-points, spin-polarised): 93 s on 16 vCPUs (Intel Xeon)."]}}